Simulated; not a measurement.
{"formula": "C11H14N2O4", "space_group": "P2_1", "property": "relaxed structure and formation energy", "method": {"name": "r²SCAN+rVV10", "program": "dft", "known_error": "On molecular and organic crystals with hydrogen in our tests, none with a Hubbard U, it put 14 formation energies 0.1 eV per atom below their measured enthalpies, and made volumes 5% too small, on average. Its competing phases and elements may have used any of our builds. Put on one zero, their energies agreed within 0.13 meV per atom in nine of ten, but about one magnetic run in fifty ended in another state."}, "notes": ["The hull is built from a list of measured and predicted phases of these elements, in the same method. Most of those were relaxed by a learned potential and then loosely by DFT, which in a few left the potential's cell as it was.", "The formation energy leaves out zero-point energy, which matters with so much hydrogen, and in our tests those of compounds rich in N–H bonds lay 0.06 to 0.19 eV per atom below their measured enthalpies.", "The cohesive energy is relative to free atoms, and not to free molecules.", "An organic compound can lie far above the hull and still keep, since its bonds change only over high barriers.", "The groups are judged by their atoms' distances, and leave out bonds to metals.", "A label such as C1 counts that element's sites, in the structure's order.", "The formation energy is relative to graphite, H₂ molecules, O₂ molecules and N₂ molecules.", "Our list of phases has no other structure of this formula, so none was compared.", "In a crystal of molecules, the gap in r²SCAN+rVV10 was typically 35 to 45% narrower than by G₀W₀ in our tests."], "values": {"formation_energy_eV_per_atom": -0.33, "energy_above_hull_meV_per_atom": 181, "cohesive_energy_eV_per_atom": 4.8, "band_gap_eV": 3.09, "gap_is_direct": true, "least_direct_gap_eV": 3.09, "density_g_per_cm3": 1.5, "volume_Å3_per_atom": 8.52, "magnetic_order": "none", "covalent_groups_of_non_metals_per_formula_unit": {"C11H12N2O3": 1, "H2O": 1}, "dimensions_of_bonding": 0, "is_polar": true, "nearest_neighbours_Å": {"H–O": 0.98, "H–N": 1.02, "C–H": 1.08, "C–O": 1.22, "C–N": 1.28, "C–C": 1.38}, "neighbours": {"C1 and C9": "3 C at 1.39 to 1.49 Å", "C2, C3, C7 and C10": "1 H at 1.08 Å and 2 C at 1.38 to 1.40 Å (C–C–C 120 to 121°)", "C4": "1 N at 1.28 Å and 2 C at 1.48 and 1.49 Å", "C5": "1 O at 1.23 Å, 1 N at 1.38 Å and 1 C at 1.47 Å", "C6 and C11": "3 H at 1.09 Å and 1 C at 1.48 to 1.49 Å", "C8": "2 O at 1.22 and 1.32 Å (121° apart) and 1 C at 1.49 Å", "H1, H3, H4, H5, H6, H7, H9, H10, H12 and H14": "1 C at 1.08 to 1.09 Å", "H2": "1 N at 1.02 Å, facing 1 O at 2.12 Å (N–H···O 167°)", "H8, H11 and H13": "1 O at 0.98 to 1.00 Å, facing 1 O at 1.77 to 1.81 Å (O–H···O 157 to 166°)", "O1 and O2": "1 C at 1.22 to 1.23 Å", "O3": "2 H at 0.98 Å (102° apart)", "O4": "1 H at 1.00 Å and 1 C at 1.32 Å", "N1": "1 H at 1.02 Å, 1 N at 1.35 Å and 1 C at 1.38 Å (N–N–C 116°)", "N2": "1 C at 1.28 Å and 1 N at 1.35 Å (C–N–N 120°)"}, "lowest_mixture_of_other_formulas": [{"formula": "NH3·H2O", "space_group": "Pbca", "share_of_atoms": 0.452, "formation_energy_eV_per_atom": -0.675}, {"formula": "C", "share_of_atoms": 0.355}, {"formula": "H2O", "space_group": "R-3", "share_of_atoms": 0.194, "formation_energy_eV_per_atom": -1.067, "structure_is_from": "the Materials Project"}], "energy_above_that_mixture_meV_per_atom": 181}, "structure": {"cell": {"a": 6.733, "b": 11.847, "c": 6.759, "beta": 101.66}, "sites": [["C", "2a", 0.0348, 0, 0.2945], ["C", "2a", 0.0508, 0.3922, 0.7419], ["C", "2a", 0.0719, 0.7981, 0.2661], ["C", "2a", 0.0939, 0.8903, 0.785], ["C", "2a", 0.1051, 0.5969, 0.7265], ["C", "2a", 0.1192, 0.4307, 0.2594], ["C", "2a", 0.2452, 0.0103, 0.3459], ["C", "2a", 0.2585, 0.9759, 0.8412], ["C", "2a", 0.2835, 0.8085, 0.3121], ["C", "2a", 0.3673, 0.9154, 0.3546], ["C", "2a", 0.4146, 0.7067, 0.3121], ["H", "2a", 0.004, 0.7154, 0.2338], ["H", "2a", 0.1225, 0.2128, 0.2377], ["H", "2a", 0.1278, 0.5118, 0.3362], ["H", "2a", 0.1765, 0.443, 0.121], ["H", "2a", 0.2193, 0.3708, 0.3531], ["H", "2a", 0.2145, 0.3848, 0.7823], ["H", "2a", 0.3162, 0.0918, 0.3795], ["H", "2a", 0.3428, 0.1841, 0.0188], ["H", "2a", 0.3786, 0.6627, 0.167], ["H", "2a", 0.3897, 0.6464, 0.4271], ["H", "2a", 0.468, 0.8594, 0.8743], ["H", "2a", 0.4248, 0.2286, 0.6591], ["H", "2a", 0.4783, 0.6891, 0.8025], ["H", "2a", 0.4697, 0.4264, 0.6097], ["O", "2a", 0.2156, 0.0759, 0.8508], ["O", "2a", 0.2865, 0.585, 0.7261], ["O", "2a", 0.3985, 0.2311, 0.1362], ["O", "2a", 0.4488, 0.9424, 0.8829], ["N", "2a", 0.0252, 0.7024, 0.7485], ["N", "2a", 0.1582, 0.7884, 0.7828]], "relaxed_in": "r²SCAN+rVV10", "before_relaxation": {"source": "a measured one from the Crystallography Open Database", "space_group": "P2_1", "cell": {"a": 6.846, "b": 11.975, "c": 7, "beta": 102.17}, "sites": [["C", "2a", 0.0316, 0, 0.2946], ["C", "2a", 0.0524, 0.3943, 0.7457], ["C", "2a", 0.0685, 0.8012, 0.2621], ["C", "2a", 0.0961, 0.8864, 0.7861], ["C", "2a", 0.1067, 0.597, 0.7236], ["C", "2a", 0.1153, 0.4257, 0.2553], ["C", "2a", 0.2392, 0.0104, 0.349], ["C", "2a", 0.2584, 0.973, 0.8395], ["C", "2a", 0.2774, 0.8115, 0.3109], ["C", "2a", 0.3592, 0.9162, 0.3563], ["C", "2a", 0.4073, 0.7098, 0.313], ["H", "2a", 0.0096, 0.7296, 0.2341], ["H", "2a", 0.094, 0.2125, 0.239], ["H", "2a", 0.1246, 0.4963, 0.3223], ["H", "2a", 0.16, 0.4346, 0.1349], ["H", "2a", 0.1869, 0.3807, 0.3314], ["H", "2a", 0.1936, 0.3862, 0.7787], ["H", "2a", 0.2982, 0.0817, 0.3808], ["H", "2a", 0.347, 0.1875, 0.037], ["H", "2a", 0.3843, 0.6806, 0.2015], ["H", "2a", 0.3929, 0.6606, 0.4185], ["H", "2a", 0.445, 0.8702, 0.867], ["H", "2a", 0.4542, 0.2319, 0.6689], ["H", "2a", 0.496, 0.6945, 0.813], ["H", "2a", 0.4998, 0.424, 0.6067], ["O", "2a", 0.216, 0.071, 0.8463], ["O", "2a", 0.2831, 0.5845, 0.72], ["O", "2a", 0.3968, 0.2266, 0.1337], ["O", "2a", 0.445, 0.9393, 0.8798], ["N", "2a", 0.0279, 0.7001, 0.7458], ["N", "2a", 0.1624, 0.7869, 0.7821]]}}, "measured": ["Measured at 100 K: a = 6.846 Å, b = 11.975 Å, c = 7.000 Å and β = 102.17° (Wong et al., Acta Crystallographica E, 2009; COD 2220757). The relaxed volume is 5.9% smaller. In the measured cell, the relaxed fractional coordinates put every atom but H within 0.08 Å of its measured place, and every H within 0.33 Å. A measured place of H is often rough, above all where it was found with X-rays, which hardly see H and put it too near the atom that it is bonded to."], "notes_on_the_results": {"notes": ["DFT reaches this structure both by itself and after a learned potential has taken the relaxation's first steps. No distortion of lower symmetry was looked for, except any that an order of spins or orbitals brings, so the crystal may be unstable against one.", "Its volume ends 6% smaller than in the measured structure from which it began. The calculation leaves out thermal and zero-point expansion.", "The strongest bonds, judged by their lengths, form separate C₁₁H₁₂O₃N₂ and H₂O groups, and the shortest contact between those is H–O at 1.77 Å. Between atoms other than H it is O–O at 2.72 Å.", "No moments survive from a start with parallel spins.", "The band gap is direct, at the zone-boundary point k = (0.5, 0, 0). Here k is in the reciprocal axes of the conventional cell."]}, "run_times": {"relaxation_and_ground_state": ["The learned potential PET-MAD, first guess at the structure, which DFT may not use (62 atoms): 56 s on 4 vCPUs (AMD EPYC).", "r²SCAN+rVV10 single point, 2 runs (62 atoms, 18 k-points, spin-polarised): 21 to 24 s each on 16 vCPUs (Intel Xeon).", "r²SCAN+rVV10 relaxation, 5 runs (62 atoms): from 17 s (18 k-points, 2 steps) to 65 s (18 k-points, 16 steps) on 16 vCPUs (Intel Xeon), summing to 3.1 min.", "r²SCAN+rVV10 single point with band energies, 2 runs (62 atoms, 18 k-points): 26 s (bands at 33 k-points) and 62 s (bands at 75 k-points) on 16 vCPUs (Intel Xeon).", "Together these used 89 vCPU-minutes."]}}